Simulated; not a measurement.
{"formula": "Sr2NiGa3", "space_group": "Pmm2", "property": "relaxed structure and formation energy", "method": {"name": "r²SCAN", "program": "dft", "known_error": "On alloys and other crystals with few anions or none in our tests, it missed measured formation enthalpies by 0.05 eV per atom and volumes by 1.5% on average. Its competing phases and elements may have used any of our builds. Put on one zero, their energies agreed within 0.13 meV per atom in nine of ten, but about one magnetic run in fifty ended in another state."}, "notes": ["A learned potential took the relaxation's first steps, and DFT finished it. No distortion of lower symmetry was looked for, except any that an order of spins or orbitals brings, so the crystal may be unstable against one.", "The hull is built from a list of measured and predicted phases of these elements, in the same method. Most of those were relaxed by a learned potential and then loosely by DFT, which in a few left the potential's cell as it was.", "In our tests the cohesive energies of 22 transition metals missed by 0.4 eV per atom on average, and a compound carries its elements' errors in proportion.", "The states at the Fermi level are averaged over about 0.1 eV.", "A label such as Sr1 counts that element's sites, in the structure's order.", "The formation energy is relative to fcc Sr (ferromagnetic in r²SCAN, unlike the real metal; the moments lower that metal by about 8 meV per Sr atom), ferromagnetic fcc Ni and α-Ga.", "Our list of phases has no other structure of this formula, so none was compared."], "values": {"formation_energy_eV_per_atom": -0.423, "energy_above_hull_meV_per_atom": 92, "cohesive_energy_eV_per_atom": 3.22, "band_gap_eV": 0.0, "states_at_fermi_level_per_eV_per_atom": 0.71, "unenhanced_sommerfeld_coefficient_mJ_per_K2_per_mol_of_atoms": 1.67, "density_g_per_cm3": 5.04, "volume_Å3_per_atom": 24.35, "magnetic_order": "none", "dimensions_of_bonding": 3, "is_polar": true, "nearest_neighbours_Å": {"Ni–Ga": 2.38, "Ga–Ga": 2.5, "Sr–Ga": 3.29, "Sr–Ni": 3.32}, "neighbours": {"Sr1": "2 Ni at 3.32 Å and 10 Ga (8 at 3.41 and 2 at 3.49 Å)", "Sr2": "8 Ga (2 at 3.29, 4 at 3.37 and 2 at 3.39 Å) and 4 Ni at 3.39 Å", "Ni": "3 Ga (1 at 2.38 and 2 at 2.40 Å) and 6 Sr (2 at 3.32 and 4 at 3.39 Å)", "Ga1": "1 Ni at 2.38 Å, 2 Ga at 2.50 Å and 6 Sr (4 at 3.37 and 2 at 3.49 Å)", "Ga2": "2 Ni at 2.40 Å, 1 Ga at 2.55 Å and 6 Sr (2 at 3.29 and 4 at 3.41 Å)", "Ga3": "3 Ga (2 at 2.50 and 1 at 2.55 Å) and 6 Sr (2 at 3.39 and 4 at 3.41 Å)"}, "lowest_mixture_of_other_formulas": [{"formula": "Sr3Ni3Ga4", "space_group": "R3m", "share_of_atoms": 0.556, "formation_energy_eV_per_atom": -0.466, "structure_is_from": "OQMD"}, {"formula": "SrGa2", "space_group": "P6/mmm", "share_of_atoms": 0.352, "formation_energy_eV_per_atom": -0.602, "structure_is_from": "the Materials Project"}, {"formula": "Sr8Ga7", "space_group": "P2_13", "share_of_atoms": 0.093, "formation_energy_eV_per_atom": -0.481, "structure_is_from": "the Materials Project"}], "energy_above_that_mixture_meV_per_atom": 92}, "structure": {"cell": {"a": 4.268, "b": 4.668, "c": 7.334}, "sites": [["Sr", "1a", 0, 0, 0], ["Sr", "1c", 0.5, 0, 0.4898], ["Ni", "1b", 0, 0.5, 0.3223], ["Ga", "1b", 0, 0.5, 0.6468], ["Ga", "1d", 0.5, 0.5, 0.1732], ["Ga", "1d", 0.5, 0.5, 0.8253]], "relaxed_in": "r²SCAN", "before_relaxation": {"source": "a calculated one from the Alexandria database", "space_group": "Pmm2", "cell": {"a": 4.356, "b": 4.421, "c": 7.647}, "sites": [["Sr", "1a", 0, 0, 0], ["Sr", "1c", 0.5, 0, 0.4813], ["Ni", "1b", 0, 0.5, 0.3208], ["Ga", "1b", 0, 0.5, 0.641], ["Ga", "1d", 0.5, 0.5, 0.1692], ["Ga", "1d", 0.5, 0.5, 0.8216]]}}, "notes_on_the_results": {"notes": ["No lower state came from starting with parallel or opposed spins."]}, "run_times": {"relaxation_and_ground_state": ["The learned potential PET-OMat, first guess at the structure, which DFT may not use (6 atoms): 7 s on 4 vCPUs (Intel Xeon).", "r²SCAN single point, 14 runs: from 9 s (6 atoms, 224 k-points, light settings) to 29 s (12 atoms, 128 k-points, spin-polarised, light settings) on 4 vCPUs (AMD EPYC), summing to 4.6 min.", "r²SCAN relaxation (6 atoms, 240 k-points, 6 steps): 26 s on 4 vCPUs (AMD EPYC).", "r²SCAN relaxation (6 atoms, 630 k-points, 6 steps): 17 s on 16 vCPUs (AMD EPYC).", "r²SCAN single point with band energies (6 atoms, 300 k-points, bands at 254 k-points): 8 s on 16 vCPUs (AMD EPYC).", "Together these used 27 vCPU-minutes."]}}